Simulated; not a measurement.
{"formula": "Ag5Cu3(PO4)4", "space_group": "C2/c", "property": "magnetic ground state among collinear orders", "method": {"name": "r²SCAN+U (U = 3 eV on Cu)", "program": "dft", "known_error": "It can choose the wrong order, or give one to a crystal that really has none, and on three antiferromagnets of divalent Cu in our tests, r²SCAN with a U made the strongest coupling 1.3 to 1.9 times the measured one. Its competing phases and elements may have used any of our builds. Put on one zero, their energies agreed within 0.13 meV per atom in nine of ten, but about one magnetic run in fifty ended in another state."}, "notes": ["The moments are spins alone, and a site's is that within a sphere whose radius is about 0.4 of its atom's shortest bond.", "A label such as Ag1 counts that element's sites, in the structure's order.", "In our tests on ten oxides and oxychlorides of divalent Cu, the gap in r²SCAN with a U missed measured ones by 0.4 eV on average, and was from 1.0 too narrow to 0.4 too wide.", "Where Cu is beyond divalent, the gap and the moments can be false: r²SCAN with a U gave both to LaCuO₃, whose films are paramagnetic metals (Wang et al., arXiv:2504.07369, 2025)."], "caution": "Some of these results are doubtful; see the notes after them.", "values": {"magnetic_order": "antiferromagnetic", "kind_of_order_is_decided_in_this_method": true, "net_moment_μB_per_formula_unit": 0.0, "site_moments_μB": {"Ag1": [0.28, -0.28], "Ag3": [0.08, -0.08], "Cu1": [0.71, -0.71], "Cu2": [0.73, -0.73], "O1": [0.08, -0.08], "O2": [0.1, -0.1], "O5": [0.05, -0.05], "O8": [0.05, -0.05]}, "list_of_orders": [{"order": "the ground state's order (spins opposed in none of the Ag1–Cu2 pairs at 3.26 Å and all of the Cu1–Cu2 pairs at 3.53 Å)", "energy_meV_per_magnetic_atom": -7.7}, {"order": "spins opposed in half of the Ag1–Cu2 pairs at 3.26 Å and all of the Cu1–Cu2 pairs at 3.53 Å", "energy_meV_per_magnetic_atom": -6.7}, {"order": "spins opposed in all of the Ag1–Cu2 pairs at 3.26 Å and all of the Cu1–Cu2 pairs at 3.53 Å", "energy_meV_per_magnetic_atom": -5.6}, {"order": "spins opposed in all of the Ag1–Cu2 pairs at 3.26 Å and none of the Cu1–Cu2 pairs at 3.53 Å", "energy_meV_per_magnetic_atom": 0}]}, "structure": {"cell": {"a": 18.491, "b": 5.015, "c": 16.405, "beta": 115.32}, "sites": [["Ag", "4e", 0, 0.1693, 0.25], ["Ag", "8f", 0.1307, 0.222, 0.1193], ["Ag", "8f", 0.1764, 0.2346, 0.7421], ["Cu", "4c", 0.25, 0.25, 0], ["Cu", "8f", 0.1007, 0.2313, 0.468], ["P", "8f", 0.0106, 0.3054, 0.6062], ["P", "8f", 0.2197, 0.2461, 0.3782], ["O", "8f", 0.0028, 0.3886, 0.1197], ["O", "8f", 0.0474, 0.1689, 0.7001], ["O", "8f", 0.0705, 0.1905, 0.9552], ["O", "8f", 0.0758, 0.2724, 0.5706], ["O", "8f", 0.1379, 0.2953, 0.3772], ["O", "8f", 0.2135, 0.3108, 0.2837], ["O", "8f", 0.2157, 0.0716, 0.5497], ["O", "8f", 0.2484, 0.0476, 0.9002]], "relaxed_in": "r²SCAN+U (U = 3 eV on Cu)", "starting_structure": "a calculated one from the Materials Project"}, "ground_state": {"method": "r²SCAN+U", "program": "dft", "energy_above_hull_meV_per_atom": 19}, "notes_on_the_results": {"notes": ["By their coarse meshes of k-points, the list's energies can be several meV off.", "The crystal's relaxation moved far from the starting structure.", "Spins are opposed in all of the Cu1–Cu2 pairs at 3.53 Å and in all at 3.66 Å. The spins form alternating (010) layers, 2.5 Å apart.", "This is the lowest state found from 43 collinear starts. The list's distances and energies, per Cu, are from rougher runs with fewer k-points, on the structure relaxed from parallel spins. With the full k-points, and relaxed only where that promised a gain, this state lies 7.6 meV per Cu below the state that parallel spins led to. Relaxing this order promised next to no gain, so its structure is the one to which the parallel start relaxed. Some spins of a parallel start turned over by themselves, so there is no relaxed parallel state to compare with. The list leaves out further states, from −3.6 up.", "The electrons with a U may settle in several states, and this is the lowest that a search found in this cell."]}}